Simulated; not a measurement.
{"formula": "TlAlO2", "space_group": "Fd-3m", "property": "Raman spectrum", "method": {"name": "harmonic modes at Γ, from force constants, Born charges and Raman tensors by perturbation theory in r²SCAN, with Placzek's formula for a powder's areas at 532 nm and 300 K, off resonance", "program": "The DFT code, with our own scripts for the modes, their symmetries and their areas", "known_error": "In our tests on 40 insulators, half of 110 measured Raman lines were met within 1.4%, and nine in ten within 7%; none of those crystals had an imaginary mode at Γ."}, "notes": ["Strongest means of largest area. Widths aren't calculated, and a narrow line may stand taller.", "The vibrations are calculated without spin–orbit coupling, which can shift them with such heavy atoms.", "The remaining notes are on the crystal's structure and ground state.", "A real form can lie above another if it is made at high pressure or temperature. DFT can also misrank two forms, as r²SCAN puts rutile above anatase, and hcp Co above bcc.", "The gap in r²SCAN is typically 20 to 30% too narrow, by our tests.", "With spin–orbit coupling a gap in r²SCAN is usually too narrow, so it needn't be nearer the real one than the gap without."], "caution": "Some of these results are doubtful; see the notes after them.", "values": {"lines_allowed_by_symmetry": 2, "strongest_line_cm-1": null, "strongest_line_percent_of_area": null, "strongest_line_efficiency_1e-9_per_cm_per_sr": null, "total_efficiency_1e-9_per_cm_per_sr": null, "lines": [{"frequency_cm-1": 43, "symmetry": "T2g", "area_percent_of_strongest": null, "kinetic_energy_and_motion": "Tl 100%"}, {"frequency_cm-1": 580, "symmetry": "T2g", "area_percent_of_strongest": null, "kinetic_energy_and_motion": "Al 100%"}], "optical_modes_by_where_symmetry_allows_them": {"Raman": "2T2g", "infrared": "3T1u", "neither Raman nor infrared": "A2u + Eu + T2u"}, "mean_electronic_permittivity": 4.87}, "structure": {"origin_choice": 2, "cell": {"a": 7.997}, "sites": [["Tl", "8a", 0.125, 0.125, 0.125], ["Al", "8b", 0.375, 0.375, 0.375], ["O", "16d", 0.5, 0.5, 0.5]], "relaxed_in": "r²SCAN", "starting_structure": "a measured one from the Crystallography Open Database"}, "ground_state": {"method": "r²SCAN", "program": "dft", "energy_above_hull_meV_per_atom": 58, "magnetic_order": "none"}, "notes_on_the_results": {"notes": ["Its lines under 50 cm⁻¹ aren't counted among the strongest, in the shares or in the efficiencies. They lie close to the laser's own line, and their areas go nearly as the inverse square of an unsure frequency. As calculated, and in percent of the strongest line above 50 cm⁻¹, the area is 246 at 43 cm⁻¹.", "By the unsettled areas, the line of largest area above 50 cm⁻¹, at 580 cm⁻¹ and of symmetry T2g, has an efficiency of 87.4 × 10⁻⁹ per cm and steradian.", "No strongest line or area counts as a value, since the structure is unstable as calculated.", "With a least direct gap of only 2.88 eV in r²SCAN, the Raman strengths are rough, and in our test a gap of 1.2 eV gave ZnO the wrong strongest line. They grow fast as a gap narrows, so any error in the gap shows in them, and a laser of 2.33 eV that is near the real gap, or above it, gives other strengths, by resonance.", "An imaginary frequency means that in r²SCAN the crystal would distort along that vibration. Moving the atoms along the vibration at 169i cm⁻¹ would lower the space group to I-42d, R32 or Ima2, or further, depending on how its components are combined.", "An imaginary mode, T2u at 169i cm⁻¹, isn't Raman-active, and so isn't among the lines.", "Its harmonic spectrum, by frozen waves, has a mode of 169i cm⁻¹ at Γ, so the crystal may distort at 0 K, and all of this is for the undistorted structure.", "The remaining notes are on the crystal's structure and ground state.", "Its volume ends 7% larger than in the measured structure from which it began, which is beyond the usual error.", "The crystal's relaxation began in space group R-3m with 8 atoms in the primitive cell, and ended within 0.03 Å of the higher symmetry of space group Fd-3m.", "The crystal lies 58 meV per atom above another structure of this formula, one from Alexandria in space group R32."]}, "run_times": {"this_property": ["r²SCAN DFPT Γ-point phonons, permittivity and Born charges with their ground state (8 atoms, 5×5×5 k-mesh, further k-points of its own for the field's response): 14 s on 16 vCPUs (AMD EPYC).", "r²SCAN DFPT Raman tensors and χ⁽²⁾ with their ground state (8 atoms, 4×4×4 k-mesh, further k-points of its own for the field's response): 41 s on 16 vCPUs (Intel Xeon).", "Together these used 15 vCPU-minutes."]}}